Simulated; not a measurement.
{"formula": "Na5Nd4Si4O16F", "space_group": "I-4", "property": "point defect", "of": {"defect": "Mg on Nd's site"}, "method": {"name": "DD-RSH-CAM supercell at one k-point, with the atoms held where r²SCAN left them after a search in PBEsol, and corrected for its size", "program": "VASP 6.6.1, with our DFT code for the band gap and the permittivities, and pydefect 0.10.1 for the correction", "known_error": "Four deep acceptors' levels were 0.4 to 1.2 eV deeper than measured."}, "notes": ["Charges from +1 to −1 were calculated, in a supercell of 90 atoms whose images lie 11.8 Å apart. There, at one mean-value k-point, away from Γ, VASP relaxed ten defect structures with PBEsol, and then, with r²SCAN, the best at each charge that the defect held. A relaxation stops, often at its first step in the second functional, once it is predicted to gain under 4 meV more in the first or 8 meV in the second, and that gain is counted. One that runs out of steps may have up to 50 meV left. The size correction (after Kumagai and Oba) uses a static permittivity of 10.3 to 16.3 by axis.", "Only the nearest neighbours are listed, so longer bonds may be left out.", "In our tests on nine oxides of Zn, Cd or main-group metals, DD-RSH-CAM's gap was always wider than the measured one, by 0.7 eV on average. So this gap may be too wide, and levels may lie nearer one edge or both than is given.", "The remaining notes are on the crystal's structure and ground state.", "Nd is calculated as trivalent, with its 4f electrons held in the core, so their moment and levels are left out. Its PAW file is pslibrary's, regenerated with an added f projector that was set by agreement with VASP.", "The gap in r²SCAN is usually too narrow, but the 4f levels that are left out, above all Pr's and Tb's, can really lie inside a wide gap, and make the real one narrower still."], "caution": "Some of these results are doubtful; see the notes after them.", "values": {"host_band_gap_eV": 8.44, "stable_charges": [0, -1], "further_charges_may_be_stable": true, "transition_levels": [{"charges": "0/-1", "above_valence_band_eV": 2.65, "below_conduction_band_eV": 5.78}]}, "structure": {"cell": {"a": 11.922, "c": 5.483}, "sites": [["Na", "2a", 0, 0, 0], ["Na", "8g", 0.0887, 0.3944, 0.4849], ["Nd", "8g", 0.1171, 0.8159, 0.4788], ["Si", "8g", 0.1016, 0.2476, 0.9905], ["O", "8g", 0.0362, 0.2155, 0.7396], ["O", "8g", 0.0464, 0.184, 0.2231], ["O", "8g", 0.106, 0.3835, 0.0293], ["O", "8g", 0.2021, 0.7697, 0.0532], ["F", "2b", 0, 0, 0.5]], "relaxed_in": "r²SCAN", "starting_structure": "a calculated one from the Materials Project"}, "ground_state": {"method": "r²SCAN", "program": "our DFT code", "energy_above_hull_meV_per_atom": 0, "magnetic_order_without_4f_moments": "none"}, "notes_on_the_results": {"notes": ["VASP then ran DD-RSH-CAM on three of the defect's structures and on the perfect cell, with the atoms held. Those are the states that were stable in r²SCAN or might become so, and the hybrid hasn't tested any other charge. The valence-band top is the perfect cell's highest level, moved by r²SCAN's step from its k-point to the true top, and the gap of 8.4 eV is DD-RSH-CAM's by our DFT code. The 4f electrons of Nd are held in the core, so any band edge, level or trapping that they would bring is left out. DD-RSH-CAM's share of exact exchange falls from 100% at short range to 33% at long range, which is the inverse of the crystal's electronic permittivity, and is half way between at 0.4 Å.", "As the Fermi level rises through the gap, the defect's charge goes from 0 to −1. (0/−1) lies 2.65 eV above the valence-band top and 5.78 eV below the conduction-band bottom. No positive state was found to be stable in the gap (but no starting structure put a second hole into the first one's distortion).", "Counting from the valence-band top, the study from r²SCAN's energies, in HSE06's gap of 6.3 eV, has (0/−1) at 1.91 eV. That puts (0/−1) 4.41 eV below HSE06's conduction-band bottom. That study's energy at a charge of 0 isn't plain r²SCAN's, whose self-interaction tends to spread a carrier. The trapped hole's energy is taken from its orbital, as calculated in the same structure without that carrier.", "At a charge of −1, it has 5 O at 2.08 to 2.39 Å and 1 F at 2.44 Å, where Nd had 7 O at 2.35 to 2.60 Å and 1 F at 2.60 Å (of which 2 O are now 3.07 to 3.27 Å away), and lies 0.3 Å off the site. At a charge of 0, with one unpaired electron and 70% of the atoms' spin on one O, it has 5 O at 2.06 to 2.20 Å and 1 F at 2.18 Å, where Nd had 7 O at 2.35 to 2.60 Å and 1 F at 2.60 Å (of which 2 O are now 3.28 to 3.37 Å away), and lies 0.5 Å off the site, and one O atom has moved 0.9 Å towards the defect's site.", "At a charge of 0, DD-RSH-CAM leaves a force of 1.4 eV/Å, net of any in the perfect cell, on an atom, so that state might gain up to some tenths of an eV by relaxing. With self-interaction taken out, the study in r²SCAN traps a hole 1.91 eV from the valence-band top, at a charge of 0. Methods can differ by half an eV or more on such a carrier, even on one structure.", "At a charge of +1 at least one starting structure didn't settle, or rearranged the whole cell, and is left out. At a charge of +1, r²SCAN's own state would be stable. It is left out, since this method can't put a further hole's energy on the same footing as the trapped first one's, so the defect may well turn positive."]}, "run_times": {"this_property": ["Our DFT code, r²SCAN DFPT permittivity and Born charges with their ground state (30 atoms, 24 k-points): 2.1 min on 16 vCPUs (AMD EPYC).", "Our DFT code, RPA@r²SCAN dielectric matrix at one q-point with its ground state (30 atoms, 3 k-points, 1,626 empty bands, 150 eV screening cutoff): 94 s on 16 vCPUs (AMD EPYC).", "Our DFT code, DD-RSH-CAM single point (30 atoms, 24 k-points): 76 s on 16 vCPUs (AMD EPYC).", "Our DFT code, DD-RSH-CAM's screened stand-in single point with band energies (30 atoms, 24 k-points, bands at 1 k-point): 3.0 min on 16 vCPUs (AMD EPYC).", "Our DFT code, r²SCAN single point (30 atoms, 24 k-points): 17 s on 4 vCPUs (AMD EPYC).", "Our DFT code, HSE06 single point with band energies (30 atoms, 24 k-points, bands at 1 k-point): 2.0 min on 16 vCPUs (AMD EPYC).", "Our DFT code, r²SCAN single point with band energies (30 atoms, 81 k-points, bands at 4 k-points): 13 s on 16 vCPUs (AMD EPYC).", "Our DFT code, r²SCAN DFPT Γ-point phonons, permittivity and Born charges with their ground state (30 atoms, 24 k-points): 16 min on 16 vCPUs (AMD EPYC).", "pydefect, finite-size charge corrections, 22 runs: 2 to 3 s each on 4 vCPUs (AMD EPYC), summing to 48 s.", "Its runs, timed or not, include those on the perfect crystal, and the semilocal search for the defect's structures."]}}